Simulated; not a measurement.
{"formula": "CaMg6Zn6", "space_group": "Immm", "property": "plasma frequency and Fermi velocity", "method": {"name": "r²SCAN", "program": "The DFT code and BoltzTraP2 26.3.1", "known_error": "In our tests on 28 metals, its plasma frequencies missed the measured ones by 13% in the median and were mostly too high, most of all in the magnets Fe and FeSn, at 1.7 and 2.6 times the measured."}, "notes": ["BoltzTraP2 interpolated the bands from 7480 irreducible k-points. The sums over the Fermi surface are at 300 K, without spin–orbit coupling. The plasma frequency is Drude's, unscreened. All electrons are taken to have one mean free path λ, which isn't calculated. Correlations that make electrons heavier are left out."], "structure": {"cell": {"a": 5.357, "b": 9.441, "c": 9.562}, "sites": [["Ca", "2a", 0, 0, 0], ["Mg", "4g", 0, 0.3484, 0], ["Mg", "4h", 0, 0.305, 0.5], ["Mg", "4i", 0, 0, 0.3456], ["Zn", "4j", 0.5, 0, 0.2252], ["Zn", "8k", 0.25, 0.25, 0.25]], "relaxed_in": "r²SCAN", "starting_structure": "a calculated one from the Alexandria database"}, "values": {"plasma_frequency_eV": 5.64, "rms_fermi_velocity_1e5_m_per_s": 8.37, "resistivity_times_mean_free_path_1e-16_ohm_m2": 13.9, "lowest_plasma_frequency_eV": 5.39, "highest_plasma_frequency_eV": 6.05, "resistivity_times_mean_free_path_along_best_axis_1e-16_ohm_m2": 13.0, "resistivity_times_mean_free_path_along_worst_axis_1e-16_ohm_m2": 15.1}, "ground_state": {"method": "r²SCAN", "program": "dft", "energy_above_hull_meV_per_atom": 10, "magnetic_order": "none"}, "notes_on_the_results": {"notes": ["The plasma frequency is 6.05 eV along a, 5.47 along c and 5.39 along b, with a root mean square of 5.64. On their own k-mesh, these sums have 0.32 states per eV and atom at the Fermi level.", "The resistivity times λ is 13.0 × 10⁻¹⁶ Ω m² along a, 13.6 along c and 15.1 along b, with a harmonic mean of 13.9."]}, "run_times": {"this_property": ["r²SCAN single point with band energies, 14 runs (13 atoms, 180 k-points): from 9 s (bands at 59 k-points) to 72 s (bands at 2,493 k-points) on 16 vCPUs (AMD EPYC), summing to 8.0 min.", "BoltzTraP2, band interpolation and Boltzmann transport, 5 runs (13 atoms, 6 bands): from 7 s (59 irreducible k-points) to 45 s (2,702 irreducible k-points) on 4 vCPUs (Intel Xeon), summing to 85 s.", "BoltzTraP2, band interpolation and Boltzmann transport (13 atoms, 6 bands, 7,480 irreducible k-points): 3.0 min on 32 vCPUs (AMD EPYC).", "Together these used 3.9 vCPU-hours."]}}